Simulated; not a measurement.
{"formula": "GaTaO4", "space_group": "P2/c", "property": "Raman spectrum", "method": {"name": "harmonic modes at Γ, from force constants, Born charges and Raman tensors by perturbation theory in r²SCAN, with Placzek's formula for a powder's areas at 532 nm and 300 K, off resonance", "program": "The DFT code, with our own scripts for the modes, their symmetries and their areas", "known_error": "In our tests on 40 insulators, half of 110 measured Raman lines were met within 1.4%, and nine in ten within 7%; the line of largest area was the one that is measured strongest in 8 of 10 crystals (whose spectra we took from memory), and no efficiency was set against a measured one."}, "notes": ["Strongest means of largest area. Widths aren't calculated, and a narrow line may stand taller.", "The values leave out spin–orbit coupling.", "The remaining notes are on the crystal's structure and ground state.", "In a wide-gap oxide of Ti, V, Nb, Ta, Mo or W, the gap in r²SCAN is typically 0 to 15% below the measured edge of absorption, by our tests."], "structure": {"cell": {"a": 4.595, "b": 5.574, "c": 4.966, "beta": 90.53}, "sites": [["Ga", "2e", 0, 0.1617, 0.25], ["Ta", "2f", 0.5, 0.6797, 0.25], ["O", "4g", 0.229, 0.1139, 0.9207], ["O", "4g", 0.2718, 0.386, 0.4194]], "relaxed_in": "r²SCAN", "starting_structure": "a calculated one from the Materials Cloud three-dimensional crystals database, as copied in the data set Massive Atomic Diversity"}, "values": {"lines_allowed_by_symmetry": 18, "strongest_line_cm-1": 841, "strongest_line_percent_of_area": 18, "strongest_line_efficiency_1e-9_per_cm_per_sr": 120, "total_efficiency_1e-9_per_cm_per_sr": 670, "lines": [{"frequency_cm-1": 116, "symmetry": "Bg", "area_percent_of_strongest": 35, "kinetic_energy_and_motion": "Ta 88%"}, {"frequency_cm-1": 251, "symmetry": "Ag", "area_percent_of_strongest": 49, "kinetic_energy_and_motion": "Ga 65%, Ta 29%"}, {"frequency_cm-1": 324, "symmetry": "Ag", "area_percent_of_strongest": 56, "kinetic_energy_and_motion": "O 97%"}, {"frequency_cm-1": 381, "symmetry": "Ag", "area_percent_of_strongest": 72, "kinetic_energy_and_motion": "O 100%; stretches Ga–O"}, {"frequency_cm-1": 449, "symmetry": "Ag", "area_percent_of_strongest": 38, "kinetic_energy_and_motion": "O 97%"}, {"frequency_cm-1": 523, "symmetry": "Ag", "area_percent_of_strongest": 60, "kinetic_energy_and_motion": "O 99%; stretches Ta–O"}, {"frequency_cm-1": 635, "symmetry": "Bg", "area_percent_of_strongest": 37, "kinetic_energy_and_motion": "O 98%; stretches Ga–O and Ta–O"}, {"frequency_cm-1": 841, "symmetry": "Ag", "area_percent_of_strongest": 100, "kinetic_energy_and_motion": "O 99%; stretches Ta–O and Ga–O"}], "other_lines_cm-1": [132, 164, 208, 231, 331, 352, 419, 491, 662, 726], "optical_modes_by_where_symmetry_allows_them": {"Raman": "8Ag + 10Bg", "infrared": "7Au + 8Bu"}, "mean_electronic_permittivity": 4.63}, "ground_state": {"method": "r²SCAN", "program": "dft", "energy_above_hull_meV_per_atom": 0, "magnetic_order": "none"}, "notes_on_the_results": {"notes": ["Of the 18 lines, 8 are described in full. What is described has about 79% of the area, and takes in the 8 strongest.", "A separate calculation of its harmonic spectrum, by frozen waves, found no imaginary mode at its own wavevectors."]}, "run_times": {"this_property": ["r²SCAN DFPT Γ-point phonons, permittivity and Born charges with their ground state (12 atoms, 72 k-points, 288-point k-mesh for the field's response in a reduced basis): 5.2 min on 16 vCPUs (Intel Xeon).", "r²SCAN DFPT Raman tensors and χ⁽²⁾ with their ground state (12 atoms, 48 k-points, 144-point k-mesh for the field's response in a reduced basis): 6.2 min on 16 vCPUs (AMD EPYC).", "Together these used 3.1 vCPU-hours."]}}